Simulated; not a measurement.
{"formula": "Pd3Pt4Sb", "space_group": "I4/mmm", "property": "plasma frequency and Fermi velocity", "method": {"name": "r²SCAN", "program": "The DFT code and BoltzTraP2 26.3.1", "known_error": "In our tests on 28 metals, its plasma frequencies missed the measured ones by 13% in the median and were mostly too high, most of all in the magnets Fe and FeSn, at 1.7 and 2.6 times the measured."}, "notes": ["BoltzTraP2 interpolated the bands from 2669 irreducible k-points. The sums over the Fermi surface are at 300 K, without spin–orbit coupling. The plasma frequency is Drude's, unscreened. All electrons are taken to have one mean free path λ, which isn't calculated. Correlations that make electrons heavier are left out."], "structure": {"cell": {"a": 4.015, "c": 15.587}, "sites": [["Pd", "2a", 0, 0, 0], ["Pd", "4e", 0, 0, 0.2486], ["Pt", "8g", 0, 0.5, 0.1256], ["Sb", "2b", 0, 0, 0.5]], "relaxed_in": "r²SCAN", "starting_structure": "a calculated one from the Alexandria database"}, "values": {"plasma_frequency_eV": 3.11, "rms_fermi_velocity_1e5_m_per_s": 2.14, "resistivity_times_mean_free_path_1e-16_ohm_m2": 13.8, "lowest_plasma_frequency_eV": 2.87, "highest_plasma_frequency_eV": 3.22, "resistivity_times_mean_free_path_along_best_axis_1e-16_ohm_m2": 12.6, "resistivity_times_mean_free_path_along_worst_axis_1e-16_ohm_m2": 17.3}, "ground_state": {"method": "r²SCAN", "program": "dft", "energy_above_hull_meV_per_atom": 54, "magnetic_order": "none"}, "notes_on_the_results": {"notes": ["The plasma frequency is 3.22 eV in the ab plane and 2.87 along c, with a root mean square of 3.11. On their own k-mesh, these sums have 1.27 states per eV and atom at the Fermi level.", "The resistivity times λ is 12.6 × 10⁻¹⁶ Ω m² in the ab plane and 17.3 along c, with a harmonic mean of 13.8."]}, "run_times": {"this_property": ["r²SCAN single point with band energies, 2 runs (8 atoms, 400 k-points): 16 s (bands at 65 k-points) and 20 s (bands at 161 k-points) on 4 vCPUs (AMD EPYC).", "r²SCAN single point with band energies, 9 runs (8 atoms, 400 k-points): from 13 s (bands at 320 k-points) to 23 s (bands at 889 k-points) on 16 vCPUs (AMD EPYC), summing to 2.4 min.", "BoltzTraP2, band interpolation and Boltzmann transport, 5 runs (8 atoms, 9 bands): from 6 s (65 irreducible k-points) to 55 s (2,669 irreducible k-points) on 4 vCPUs (AMD EPYC), summing to 90 s.", "Together these used 47 vCPU-minutes."]}}